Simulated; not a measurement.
{"formula": "Gd2B4O9", "space_group": "P-1", "property": "infrared spectrum", "method": {"name": "r²SCAN, from the harmonic vibrations at Γ and the Born charges, with those charges from Berry phases, and with the electronic permittivity in HSE06", "program": "dft", "known_error": "In our tests of r²SCAN on 200 measured infrared and Raman lines of 41 crystals, half of the frequencies were within 1.6% and nine in ten within 7%, soft ones worst, but no intensity was compared with a measurement; none of those tests was on a magnet."}, "notes": ["In our tests HSE06's electronic permittivity was 5% below the measured one in MnO, and 7 to 25% below PBEsol+U's in four oxides.", "By symmetry, the optical modes are 45Ag, seen in Raman spectra alone; and 42Au, seen in infrared spectra alone.", "Only a few kinds of bond are examined in naming a mode's motion, so it may also stretch others.", "The lines are at their harmonic, transverse frequencies. Stability away from Γ wasn't calculated. Intensities are areas, averaged over directions and for a mole of the formula as it's written. A relative one has the largest as 100, and is null where symmetry forbids the line. Only the main shares of the kinetic energy are given.", "The remaining notes are on the crystal's structure and ground state.", "The measured crystal that matches it was made under high pressure, and may be only metastable at normal pressure.", "The gap in r²SCAN is typically 20 to 30% too narrow, by our tests.", "r²SCAN can choose the wrong magnetic order, or give one to a crystal that really has none."], "caution": "Some of these results are doubtful; see the notes after them.", "values": {"infrared_active_lines": 42, "strongest_line_cm-1": 936, "its_intensity_km_per_mol": 1396, "total_intensity_km_per_mol": 14363, "highest_polar_longitudinal_frequency_cm-1": 1430, "lines": [{"frequency_cm-1": 100, "symmetry": "Ag", "relative_intensity": null, "raman_active": true, "kinetic_energy": "Gd 97%"}, {"frequency_cm-1": 108, "symmetry": "Ag", "relative_intensity": null, "raman_active": true, "kinetic_energy": "Gd 95%"}, {"frequency_cm-1": 117, "symmetry": "Ag", "relative_intensity": null, "raman_active": true, "kinetic_energy": "Gd 97%"}, {"frequency_cm-1": 121, "symmetry": "Au", "relative_intensity": 6, "raman_active": false, "kinetic_energy": "Gd 77%, O 19%"}, {"frequency_cm-1": 126, "symmetry": "Ag", "relative_intensity": null, "raman_active": true, "kinetic_energy": "Gd 94%"}, {"frequency_cm-1": 127, "symmetry": "Au", "relative_intensity": 3, "raman_active": false, "kinetic_energy": "Gd 94%"}, {"frequency_cm-1": 132, "symmetry": "Au", "relative_intensity": 3, "raman_active": false, "kinetic_energy": "Gd 86%"}, {"frequency_cm-1": 145, "symmetry": "Ag", "relative_intensity": null, "raman_active": true, "kinetic_energy": "Gd 82%, O 15%"}, {"frequency_cm-1": 162, "symmetry": "Au", "relative_intensity": 16, "raman_active": false, "kinetic_energy": "Gd 53%, O 37%"}, {"frequency_cm-1": 162, "symmetry": "Ag", "relative_intensity": null, "raman_active": true, "kinetic_energy": "Gd 90%"}, {"frequency_cm-1": 169, "symmetry": "Ag", "relative_intensity": null, "raman_active": true, "kinetic_energy": "O 78%"}, {"frequency_cm-1": 175, "symmetry": "Au", "relative_intensity": 23, "raman_active": false, "kinetic_energy": "O 48%, Gd 39%"}, {"frequency_cm-1": 192, "symmetry": "Au", "relative_intensity": 21, "raman_active": false, "kinetic_energy": "O 63%, Gd 23%"}, {"frequency_cm-1": 204, "symmetry": "Ag", "relative_intensity": null, "raman_active": true, "kinetic_energy": "O 77%, B 19%"}, {"frequency_cm-1": 210, "symmetry": "Au", "relative_intensity": 8, "raman_active": false, "kinetic_energy": "O 89%"}, {"frequency_cm-1": 233, "symmetry": "Ag", "relative_intensity": null, "raman_active": true, "kinetic_energy": "O 83%"}, {"frequency_cm-1": 236, "symmetry": "Au", "relative_intensity": 18, "raman_active": false, "kinetic_energy": "O 75%, Gd 15%"}, {"frequency_cm-1": 247, "symmetry": "Ag", "relative_intensity": null, "raman_active": true, "kinetic_energy": "O 82%"}, {"frequency_cm-1": 250, "symmetry": "Ag", "relative_intensity": null, "raman_active": true, "kinetic_energy": "O 82%, B 16%"}, {"frequency_cm-1": 260, "symmetry": "Au", "relative_intensity": 13, "raman_active": false, "kinetic_energy": "O 86%"}, {"frequency_cm-1": 279, "symmetry": "Au", "relative_intensity": 10, "raman_active": false, "kinetic_energy": "O 83%"}, {"frequency_cm-1": 281, "symmetry": "Ag", "relative_intensity": null, "raman_active": true, "kinetic_energy": "O 89%"}, {"frequency_cm-1": 307, "symmetry": "Ag", "relative_intensity": null, "raman_active": true, "kinetic_energy": "O 86%"}, {"frequency_cm-1": 308, "symmetry": "Au", "relative_intensity": 8, "raman_active": false, "kinetic_energy": "O 90%"}, {"frequency_cm-1": 325, "symmetry": "Au", "relative_intensity": 0, "raman_active": false, "kinetic_energy": "O 97%"}, {"frequency_cm-1": 329, "symmetry": "Ag", "relative_intensity": null, "raman_active": true, "kinetic_energy": "O 95%"}, {"frequency_cm-1": 330, "symmetry": "Ag", "relative_intensity": null, "raman_active": true, "kinetic_energy": "O 86%"}, {"frequency_cm-1": 360, "symmetry": "Ag", "relative_intensity": null, "raman_active": true, "kinetic_energy": "O 82%, B 16%"}, {"frequency_cm-1": 375, "symmetry": "Au", "relative_intensity": 8, "raman_active": false, "kinetic_energy": "O 93%"}, {"frequency_cm-1": 379, "symmetry": "Au", "relative_intensity": 2, "raman_active": false, "kinetic_energy": "O 90%"}, {"frequency_cm-1": 383, "symmetry": "Ag", "relative_intensity": null, "raman_active": true, "kinetic_energy": "O 88%"}, {"frequency_cm-1": 408, "symmetry": "Ag", "relative_intensity": null, "raman_active": true, "kinetic_energy": "O 93%"}, {"frequency_cm-1": 418, "symmetry": "Au", "relative_intensity": 1, "raman_active": false, "kinetic_energy": "O 93%"}, {"frequency_cm-1": 424, "symmetry": "Ag", "relative_intensity": null, "raman_active": true, "kinetic_energy": "O 88%"}, {"frequency_cm-1": 432, "symmetry": "Au", "relative_intensity": 3, "raman_active": false, "kinetic_energy": "O 92%"}, {"frequency_cm-1": 444, "symmetry": "Ag", "relative_intensity": null, "raman_active": true, "kinetic_energy": "O 88%"}, {"frequency_cm-1": 460, "symmetry": "Au", "relative_intensity": 4, "raman_active": false, "kinetic_energy": "O 88%"}, {"frequency_cm-1": 486, "symmetry": "Au", "relative_intensity": 12, "raman_active": false, "kinetic_energy": "O 92%"}, {"frequency_cm-1": 503, "symmetry": "Ag", "relative_intensity": null, "raman_active": true, "kinetic_energy": "O 87%"}, {"frequency_cm-1": 517, "symmetry": "Ag", "relative_intensity": null, "raman_active": true, "kinetic_energy": "O 89%"}, {"frequency_cm-1": 521, "symmetry": "Ag", "relative_intensity": null, "raman_active": true, "kinetic_energy": "O 85%"}, {"frequency_cm-1": 543, "symmetry": "Au", "relative_intensity": 1, "raman_active": false, "kinetic_energy": "O 90%"}, {"frequency_cm-1": 545, "symmetry": "Au", "relative_intensity": 5, "raman_active": false, "kinetic_energy": "O 89%"}, {"frequency_cm-1": 567, "symmetry": "Ag", "relative_intensity": null, "raman_active": true, "kinetic_energy": "O 85%"}, {"frequency_cm-1": 581, "symmetry": "Au", "relative_intensity": 3, "raman_active": false, "kinetic_energy": "O 87%"}, {"frequency_cm-1": 589, "symmetry": "Au", "relative_intensity": 3, "raman_active": false, "kinetic_energy": "O 87%"}, {"frequency_cm-1": 600, "symmetry": "Ag", "relative_intensity": null, "raman_active": true, "kinetic_energy": "O 90%"}, {"frequency_cm-1": 601, "symmetry": "Au", "relative_intensity": 6, "raman_active": false, "kinetic_energy": "O 86%"}, {"frequency_cm-1": 617, "symmetry": "Ag", "relative_intensity": null, "raman_active": true, "kinetic_energy": "O 70%, B 30%"}, {"frequency_cm-1": 625, "symmetry": "Ag", "relative_intensity": null, "raman_active": true, "kinetic_energy": "O 90%"}, {"frequency_cm-1": 631, "symmetry": "Ag", "relative_intensity": null, "raman_active": true, "kinetic_energy": "O 74%, B 25%"}, {"frequency_cm-1": 644, "symmetry": "Au", "relative_intensity": 15, "raman_active": false, "kinetic_energy": "O 70%, B 30%"}, {"frequency_cm-1": 660, "symmetry": "Au", "relative_intensity": 17, "raman_active": false, "kinetic_energy": "O 54%, B 46%"}, {"frequency_cm-1": 689, "symmetry": "Au", "relative_intensity": 18, "raman_active": false, "kinetic_energy": "O 54%, B 46%"}, {"frequency_cm-1": 694, "symmetry": "Ag", "relative_intensity": null, "raman_active": true, "kinetic_energy": "B 53%, O 47%"}, {"frequency_cm-1": 700, "symmetry": "Au", "relative_intensity": 15, "raman_active": false, "kinetic_energy": "O 76%, B 24%"}, {"frequency_cm-1": 721, "symmetry": "Ag", "relative_intensity": null, "raman_active": true, "kinetic_energy": "O 70%, B 30%"}, {"frequency_cm-1": 723, "symmetry": "Ag", "relative_intensity": null, "raman_active": true, "kinetic_energy": "O 63%, B 37%"}, {"frequency_cm-1": 729, "symmetry": "Au", "relative_intensity": 8, "raman_active": false, "kinetic_energy": "O 71%, B 29%"}, {"frequency_cm-1": 743, "symmetry": "Au", "relative_intensity": 54, "raman_active": false, "kinetic_energy": "O 56%, B 43%"}, {"frequency_cm-1": 795, "symmetry": "Au", "relative_intensity": 31, "raman_active": false, "kinetic_energy": "O 59%, B 41%", "motion": "stretches B–O"}, {"frequency_cm-1": 811, "symmetry": "Ag", "relative_intensity": null, "raman_active": true, "kinetic_energy": "O 75%, B 25%", "motion": "stretches B–O"}, {"frequency_cm-1": 816, "symmetry": "Ag", "relative_intensity": null, "raman_active": true, "kinetic_energy": "O 53%, B 47%", "motion": "stretches B–O"}, {"frequency_cm-1": 833, "symmetry": "Ag", "relative_intensity": null, "raman_active": true, "kinetic_energy": "O 52%, B 48%", "motion": "stretches B–O"}, {"frequency_cm-1": 839, "symmetry": "Au", "relative_intensity": 66, "raman_active": false, "kinetic_energy": "B 52%, O 48%", "motion": "stretches B–O"}, {"frequency_cm-1": 856, "symmetry": "Au", "relative_intensity": 28, "raman_active": false, "kinetic_energy": "O 60%, B 40%", "motion": "stretches B–O"}, {"frequency_cm-1": 893, "symmetry": "Ag", "relative_intensity": null, "raman_active": true, "kinetic_energy": "O 58%, B 42%", "motion": "stretches B–O"}, {"frequency_cm-1": 911, "symmetry": "Ag", "relative_intensity": null, "raman_active": true, "kinetic_energy": "O 57%, B 43%", "motion": "stretches B–O"}, {"frequency_cm-1": 914, "symmetry": "Au", "relative_intensity": 37, "raman_active": false, "kinetic_energy": "B 55%, O 45%", "motion": "stretches B–O"}, {"frequency_cm-1": 936, "symmetry": "Au", "relative_intensity": 100, "raman_active": false, "kinetic_energy": "B 73%, O 26%", "motion": "stretches B–O"}, {"frequency_cm-1": 948, "symmetry": "Ag", "relative_intensity": null, "raman_active": true, "kinetic_energy": "B 65%, O 35%", "motion": "stretches B–O"}, {"frequency_cm-1": 967, "symmetry": "Au", "relative_intensity": 64, "raman_active": false, "kinetic_energy": "O 52%, B 48%", "motion": "stretches B–O"}, {"frequency_cm-1": 971, "symmetry": "Ag", "relative_intensity": null, "raman_active": true, "kinetic_energy": "B 57%, O 42%", "motion": "stretches B–O"}, {"frequency_cm-1": 994, "symmetry": "Ag", "relative_intensity": null, "raman_active": true, "kinetic_energy": "B 61%, O 39%", "motion": "stretches B–O"}, {"frequency_cm-1": 1006, "symmetry": "Au", "relative_intensity": 27, "raman_active": false, "kinetic_energy": "B 69%, O 31%", "motion": "stretches B–O"}, {"frequency_cm-1": 1039, "symmetry": "Au", "relative_intensity": 63, "raman_active": false, "kinetic_energy": "O 67%, B 33%", "motion": "stretches B–O"}, {"frequency_cm-1": 1058, "symmetry": "Ag", "relative_intensity": null, "raman_active": true, "kinetic_energy": "B 69%, O 31%", "motion": "stretches B–O"}, {"frequency_cm-1": 1075, "symmetry": "Au", "relative_intensity": 49, "raman_active": false, "kinetic_energy": "B 68%, O 32%", "motion": "stretches B–O"}, {"frequency_cm-1": 1079, "symmetry": "Ag", "relative_intensity": null, "raman_active": true, "kinetic_energy": "O 51%, B 49%", "motion": "stretches B–O"}, {"frequency_cm-1": 1101, "symmetry": "Ag", "relative_intensity": null, "raman_active": true, "kinetic_energy": "B 61%, O 39%", "motion": "stretches B–O"}, {"frequency_cm-1": 1123, "symmetry": "Au", "relative_intensity": 58, "raman_active": false, "kinetic_energy": "B 59%, O 40%", "motion": "stretches B–O"}, {"frequency_cm-1": 1155, "symmetry": "Ag", "relative_intensity": null, "raman_active": true, "kinetic_energy": "B 77%, O 23%", "motion": "stretches B–O"}, {"frequency_cm-1": 1168, "symmetry": "Au", "relative_intensity": 88, "raman_active": false, "kinetic_energy": "B 79%, O 21%", "motion": "stretches B–O"}, {"frequency_cm-1": 1259, "symmetry": "Au", "relative_intensity": 32, "raman_active": false, "kinetic_energy": "B 66%, O 34%", "motion": "stretches B–O"}, {"frequency_cm-1": 1266, "symmetry": "Ag", "relative_intensity": null, "raman_active": true, "kinetic_energy": "B 65%, O 34%", "motion": "stretches B–O"}, {"frequency_cm-1": 1362, "symmetry": "Au", "relative_intensity": 84, "raman_active": false, "kinetic_energy": "B 72%, O 28%", "motion": "stretches B–O"}, {"frequency_cm-1": 1372, "symmetry": "Ag", "relative_intensity": null, "raman_active": true, "kinetic_energy": "B 73%, O 27%", "motion": "stretches B–O"}]}, "structure": {"cell": {"a": 6.2, "b": 6.482, "c": 7.522, "alpha": 102.28, "beta": 97.06, "gamma": 102.55}, "sites": [["Gd", "2i", 0.0475, 0.0917, 0.2847], ["Gd", "2i", 0.3868, 0.6774, 0.3586], ["B", "2i", 0.1264, 0.3566, 0.6527], ["B", "2i", 0.1617, 0.6786, 0.9256], ["B", "2i", 0.2296, 0.3345, 0.981], ["B", "2i", 0.4949, 0.1487, 0.188], ["O", "2i", 0.0051, 0.7855, 0.0177], ["O", "2i", 0.0412, 0.5359, 0.7485], ["O", "2i", 0.0768, 0.8159, 0.4425], ["O", "2i", 0.2615, 0.2642, 0.7908], ["O", "2i", 0.2728, 0.5691, 0.0388], ["O", "2i", 0.2787, 0.4062, 0.5255], ["O", "2i", 0.3135, 0.864, 0.8805], ["O", "2i", 0.3604, 0.2818, 0.1401], ["O", "2i", 0.4337, 0.0482, 0.3226]], "relaxed_in": "r²SCAN", "starting_structure": "a measured one from the Crystallography Open Database"}, "ground_state": {"method": "r²SCAN", "program": "dft", "energy_above_hull_meV_per_atom": 0, "magnetic_order": "antiferromagnetic", "kind_of_order_is_decided_in_this_method": false}, "notes_on_the_results": {"notes": ["The second strongest line, at 1168 cm⁻¹, is 88% as strong as the strongest, so a small error could make them change places.", "The Born charges, as means over directions and each element's atoms, are 3.94 for Gd, 2.48 for B and −1.98 for O. A line's dipole needn't follow from the mean Born charges, since their principal values run from 1.20 to 3.25 for B and from −2.92 to −1.11 for O.", "The remaining notes are on the crystal's structure and ground state.", "The magnetic order is undecided, since the lowest states are too close to rank with confidence.", "The gap depends on the order: in r²SCAN and on the same k-points, another state, with a net moment of 7.0 μB per formula unit, has a gap that is 0.05 eV narrower."]}, "run_times": {"this_property": ["r²SCAN finite-difference Γ-point phonons with their ground state (30 atoms, 36 k-points, spin-polarised): 32 min on 16 vCPUs (AMD EPYC).", "r²SCAN single point with Berry-phase polarisation, 91 runs (30 atoms, 48 k-points, spin-polarised): 17 to 44 s each on 16 vCPUs, summing to 39 min.", "HSE06 single point (30 atoms, 12 k-points, spin-polarised): 50 s on 16 vCPUs (AMD EPYC).", "HSE06 DFPT permittivity and Born charges with their ground state (30 atoms, 12 k-points, further k-points of its own for the field's response, spin-polarised): 12 min on 16 vCPUs (AMD EPYC).", "Together these used 22 vCPU-hours."]}}